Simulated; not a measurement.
{"formula": "SrLaMgTaO6", "space_group": "Pc", "property": "second-order optical susceptibility", "method": {"name": "r²SCAN perturbation theory to third order, for the electrons at low frequency with the ions held", "program": "The DFT code, with our own scripts for the figures over directions", "known_error": "In our tests on 17 crystals with gaps over 1.5 eV in r²SCAN, a main entry was typically 15% from the one measured with infrared light and at worst 3 times it, in NaNO₂, and small entries were far rougher."}, "notes": ["The response has local fields but no excitons, and keeps r²SCAN's own gap, which is about 4.6 eV on its k-mesh, though a mesh can miss the band edges.", "d is half of χ⁽²⁾, in Voigt's notation with x along a, y along b and z normal to both. Symmetry, and Kleinman's at low frequency, gives the entries that aren't listed, and all change sign in the inverted crystal.", "A powder's d is Kurtz and Perry's root mean square over orientations, which ignores phase matching. The largest d is a size, without its sign.", "Miller's ratio is the powder's d over the cube of the mean linear susceptibility.", "The values leave out spin–orbit coupling.", "The remaining notes are on the crystal's structure and ground state.", "In a wide-gap oxide of Ti, V, Nb, Ta, Mo or W, the gap in r²SCAN is typically 0 to 15% below the measured edge of absorption, by our tests."], "structure": {"cell": {"a": 5.629, "b": 5.666, "c": 9.751, "beta": 125.24}, "sites": [["Sr", "2a", 0, 0.2248, 0], ["La", "2a", 0.4856, 0.2854, 0.4982], ["Mg", "2a", 0.2448, 0.248, 0.7501], ["Ta", "2a", 0.7448, 0.247, 0.2497], ["O", "2a", 0.0004, 0.4804, 0.7882], ["O", "2a", 0.068, 0.0427, 0.2914], ["O", "2a", 0.4407, 0.4652, 0.2169], ["O", "2a", 0.5013, 0.0345, 0.7092], ["O", "2a", 0.5651, 0.2691, 0.0067], ["O", "2a", 0.9074, 0.2355, 0.4943]], "relaxed_in": "r²SCAN", "starting_structure": "a calculated one from the Materials Project"}, "values": {"powder_d_pm_per_V": 2.24, "largest_d_with_pump_and_harmonic_polarised_alike_pm_per_V": 3.24, "light_polarised_for_that_d": "at θ = 55° from z and φ = 100° from x", "d_pm_per_V": {"d32": 2.6, "d31": -2.17, "d11": 1.53, "d13": -1.05, "d12": -0.81, "d33": 0.2}, "refractive_indices_for_light_polarised": {"at θ = 21° from z and φ = 180° from x": 2.033, "along b": 2.036, "at θ = 69° from z and φ = 0° from x": 2.057}, "miller_ratio_pm_per_V": 0.07}, "ground_state": {"method": "r²SCAN", "program": "dft", "energy_above_hull_meV_per_atom": 0, "magnetic_order": "none"}, "run_times": {"this_property": ["r²SCAN DFPT Raman tensors and χ⁽²⁾ with their ground state (20 atoms, 18 k-points, 32-point k-mesh for the density and further k-points of its own for the field's response): 1.7 min on 16 vCPUs (AMD EPYC)."]}}